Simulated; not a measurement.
{"formula": "(H3O)CF3SO3", "space_group": "P2_1/c", "property": "band gap", "method": {"name": "HSE06, without phonons or spin–orbit coupling, but for the values that name the coupling", "program": "dft", "known_error": "In our tests on crystals of molecules or rare-gas atoms, HSE06's gap was 2 to 4.6 eV narrower than our G₀W₀'s and 3.8 narrower than one measured band gap, though 0.3 above one edge of absorption."}, "notes": ["Coordinates of k are in the reciprocal axes of the conventional cell."], "structure": {"cell": {"a": 5.704, "b": 9.746, "c": 9.383, "beta": 100.89}, "sites": [["C", "4e", 0.0425, 0.2194, 0.0086], ["H", "4e", 0.3902, 0.5492, 0.2254], ["H", "4e", 0.4865, 0.0684, 0.8547], ["H", "4e", 0.5402, 0.0879, 0.6895], ["S", "4e", 0.2754, 0.733, 0.0159], ["O", "4e", 0.2816, 0.6212, 0.9149], ["O", "4e", 0.3339, 0.6938, 0.1687], ["O", "4e", 0.3946, 0.6405, 0.4869], ["O", "4e", 0.425, 0.0513, 0.7493], ["F", "4e", 0.0654, 0.1167, 0.9183], ["F", "4e", 0.125, 0.1793, 0.1444], ["F", "4e", 0.1689, 0.1735, 0.4773]], "relaxed_in": "r²SCAN+rVV10", "starting_structure": "a measured one from the Crystallography Open Database"}, "values": {"band_gap_eV": 8.61, "gap_type": "direct", "valence_top_at": "Γ", "conduction_bottom_at": "Γ", "least_direct_gap_eV": 8.61, "band_gap_with_spin_orbit_eV": 8.61}, "ground_state": {"method": "r²SCAN+rVV10", "program": "dft", "energy_above_hull_meV_per_atom": 108, "band_gap_eV": 7.34, "magnetic_order": "none"}, "notes_on_the_results": {"notes": ["The valence bands are as high at the zone-boundary point k = (0.5, 0, 0), to within 0.01 eV.", "Spin–orbit coupling doesn't change the gap in r²SCAN on this structure, and so is taken not to change HSE06's.", "The remaining notes are on the crystal's structure and ground state.", "Its volume ends 10% smaller than in the measured structure from which it began. The calculation leaves out thermal and zero-point expansion."]}, "run_times": {"this_property": ["HSE06 single point with band energies (48 atoms, 12 k-points, bands at 6 k-points): 40 s on 16 vCPUs (Intel Xeon).", "r²SCAN single point, 2 runs (48 atoms): 4 s (20 k-points) and 31 s (84 k-points) on 16 vCPUs.", "r²SCAN single point with band energies, 2 runs (48 atoms, 20 k-points): 10 s (bands at 20 k-points) and 13 s (bands at 76 k-points) on 16 vCPUs.", "r²SCAN+SOC single point with band energies (48 atoms, 20 k-points, with a search for the band edges over many further k-points): 49 s on 16 vCPUs (Intel Xeon).", "Together these used 39 vCPU-minutes.", "Of these, the runs added for a study of the band edges with spin–orbit coupling (methods run: r²SCAN, r²SCAN+SOC) used 29 vCPU-minutes.", "A calculation may also rest on runs that weren't added for it."]}}